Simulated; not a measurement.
{"formula": "Cu3ZnCr4O12", "space_group": "Im-3", "property": "magnetic ground state among collinear orders", "method": {"name": "r²SCAN+U (U = 1 eV on Cr)", "program": "dft", "known_error": "On oxides and halides with a U in our tests, it told rightly whether a magnet has a net moment or is an antiferromagnet in 158 of 184, missed measured ordered moments by 0.3 μB on average, and gave an order to 10 of 11 that really have none. Its competing phases and elements may have used any of our builds. Put on one zero, their energies agreed within 0.13 meV per atom in nine of ten, but about one magnetic run in fifty ended in another state."}, "notes": ["The moments are spins alone, and a site's is that within a sphere whose radius is about 0.4 of its atom's shortest bond.", "r²SCAN binds monovalent Cu in oxides too weakly against divalent Cu and the metal, by about 0.1 eV for each Cu atom in our test against measurement. So it makes Cu₂O unstable against CuO and Cu, though the real one is stable."], "caution": "Some of these results are doubtful; see the notes after them.", "structure": {"cell": {"a": 7.201}, "sites": [["Cu", "6b", 0, 0.5, 0.5], ["Zn", "2a", 0, 0, 0], ["Cr", "8c", 0.25, 0.25, 0.25], ["O", "24g", 0, 0.1724, 0.308]], "relaxed_in": "r²SCAN+U (U = 1 eV on Cr)", "starting_structure": "a calculated one from the Alexandria database"}, "values": {"magnetic_order": "antiferromagnetic", "kind_of_order_is_decided_in_this_method": true, "net_moment_μB_per_formula_unit": 0.0, "site_moments_μB": {"Cr": [2.09, -2.09]}, "list_of_orders": [{"order": "the ground state's order (spins opposed in all of the Cr–Cr pairs at 3.61 Å and none at 5.11 Å)", "energy_meV_per_magnetic_atom": -60}, {"order": "spins opposed in 2/3 of the Cr–Cr pairs at 3.61 Å and 2/3 at 5.11 Å", "energy_meV_per_magnetic_atom": -51}, {"order": "spins opposed in 1/3 of the Cr–Cr pairs at 3.61 Å and 2/3 at 5.11 Å", "energy_meV_per_magnetic_atom": -42}, {"order": "spins opposed in half of the Cr–Cr pairs at 3.61 Å and half at 5.11 Å", "energy_meV_per_magnetic_atom": -39}, {"order": "parallel spins", "energy_meV_per_magnetic_atom": 0}]}, "ground_state": {"method": "r²SCAN+U", "program": "dft", "energy_above_hull_meV_per_atom": 89}, "notes_on_the_results": {"notes": ["By their coarse meshes of k-points, the list's energies can be several meV off.", "Spins are opposed in all of the Cr–Cr pairs at 3.60 Å and in none at 5.09 Å. The spins form alternating (111) layers, 2.1 Å apart.", "This is the lowest state found from 15 collinear starts. The list's distances and energies, per Cr, are from rougher runs with fewer k-points, on the structure relaxed from parallel spins. With the two compared states relaxed and with the full k-points, this state lies 67 meV per Cr below parallel spins. The list leaves out further states, from −25 up.", "The electrons with a U may settle in several states, and this is the lowest that a search found in this cell.", "The ground state's Fermi level lies about 0.2 eV below a gap of about 0.5 eV, with 2 holes between them for every 40 atoms.", "The crystal comes out as a metal with its U, which suits insulators: a U favours moments, and an order of charges or orbitals that would open a gap can be missed."]}}